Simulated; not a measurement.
{"formula": "Bi5Cu2O12", "space_group": "C2/m", "property": "plasma frequency and Fermi velocity", "method": {"name": "r²SCAN+U (U = 3 eV on Cu)", "program": "The DFT code and BoltzTraP2 26.3.1", "known_error": "In our tests on 28 metals, its plasma frequencies missed the measured ones by 13% in the median and were mostly too high, most of all in the magnets Fe and FeSn, at 1.7 and 2.6 times the measured."}, "notes": ["BoltzTraP2 interpolated the bands from 632 irreducible k-points. The sums over the Fermi surface are at 300 K, without spin–orbit coupling. The plasma frequency is Drude's, unscreened. All electrons are taken to have one mean free path λ, which isn't calculated. Correlations that make electrons heavier are left out.", "These figures depend on the U, and this method can leave a real Mott insulator metallic.", "These are the figures of the magnetic order that is given, and can change much with that order.", "The remaining notes are on the crystal's structure and ground state.", "r²SCAN+U can choose the wrong magnetic order, or give one to a crystal that really has none."], "caution": "Some of these results are doubtful; see the notes after them.", "structure": {"cell": {"a": 12.525, "b": 6.037, "c": 7.058, "beta": 107.58}, "sites": [["Bi", "2a", 0, 0, 0], ["Bi", "4i", 0.3142, 0, 0.6588], ["Bi", "4i", 0.3159, 0, 0.1505], ["Cu", "4h", 0, 0.2402, 0.5], ["O", "4i", 0.0015, 0, 0.6934], ["O", "4i", 0.5008, 0, 0.6861], ["O", "8j", 0.1313, 0.2384, 0.0701], ["O", "8j", 0.1651, 0.2678, 0.5873]], "relaxed_in": "r²SCAN+U (U = 3 eV on Cu)", "starting_structure": "a calculated one from the Alexandria database"}, "values": {"plasma_frequency_eV": 1.04, "rms_fermi_velocity_1e5_m_per_s": 1.57, "resistivity_times_mean_free_path_1e-16_ohm_m2": 77.4, "lowest_plasma_frequency_eV": 0.82, "highest_plasma_frequency_eV": 1.26, "resistivity_times_mean_free_path_along_best_axis_1e-16_ohm_m2": 53.9, "resistivity_times_mean_free_path_along_worst_axis_1e-16_ohm_m2": 113, "spin_polarisation_of_current_percent": -100}, "ground_state": {"method": "r²SCAN+U", "program": "dft", "energy_above_hull_meV_per_atom": 107, "magnetic_order": "ferromagnetic"}, "notes_on_the_results": {"notes": ["The plasma frequency is 1.26 eV along b, 1.00 at 12° from the normal to the bc plane and 0.82 at 12° from c, with a root mean square of 1.04.", "The resistivity times λ is 53.9 × 10⁻¹⁶ Ω m² along b, 88.1 at 11° from the normal to the bc plane and 113 at 11° from c, with a harmonic mean of 77.4.", "The mean plasma frequency is 0.05 eV for the majority spin and 1.04 eV for the minority spin, which add in squares. In these sums the two spins have 0.00 and 0.22 states per eV and atom. With one relaxation time, the current's spin polarisation is 100%, in favour of the minority spin.", "In this method it has few carriers, whose number rests on a slight overlap of the bands, so these figures are only rough.", "The remaining notes are on the crystal's structure and ground state.", "The crystal comes out as a metal with its U, which suits insulators: a U favours moments, and an order of charges or orbitals that would open a gap can be missed."]}, "run_times": {"this_property": ["r²SCAN+U single point with band energies, 6 runs (19 atoms, 384 k-points, spin-polarised): from 50 s (bands at 88 k-points) to 1.7 min (bands at 316 k-points) on 16 vCPUs (AMD EPYC), summing to 7.1 min.", "BoltzTraP2, band interpolation and Boltzmann transport, 3 runs (19 atoms, 8 bands): from 4 s (88 irreducible k-points) to 5 s (632 irreducible k-points) on 4 vCPUs (AMD EPYC), summing to 13 s.", "Together these used 1.9 vCPU-hours."]}}